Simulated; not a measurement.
{"formula": "Rb2ZrBr4F2", "space_group": "C2/m", "property": "electric field gradients and quadrupole couplings", "method": {"name": "r²SCAN+rVV10", "program": "dft", "known_error": "In our tests on 74 crystals, 83 quadrupole couplings of various elements lay typically 10% from the measured ones, and within 25% four times in five, though small ones can be far off."}, "notes": ["The gradients are for atoms at rest. Vzz is the tensor's principal value of largest size. A coupling is the size of eQVzz/h, for the isotope's tabulated quadrupole moment Q (Stone, IAEA, INDC(NDS)-0833, 2021). A site's number counts its element's sites in the structure's order.", "The remaining notes are on the crystal's structure and ground state.", "The gap of a halide in r²SCAN+rVV10 is typically 25 to 35% too narrow, by our tests."], "structure": {"cell": {"a": 9.557, "b": 10.389, "c": 6.994, "beta": 130.44}, "sites": [["Rb", "4g", 0, 0.2058, 0], ["Zr", "2c", 0, 0, 0.5], ["Br", "4h", 0, 0.2555, 0.5], ["Br", "4i", 0.2977, 0, 0.9809], ["F", "4i", 0.1387, 0, 0.3793]], "relaxed_in": "r²SCAN+rVV10", "starting_structure": "a calculated one, made by putting other elements into a structure from the Materials Project or the Crystallography Open Database and relaxing it with the learned potential PET-OMat"}, "values": {"sites": {"Rb": {"Vzz_1e21_V_per_m2": 1.12, "asymmetry": 0.36, "isotope": "87Rb", "quadrupole_coupling_size_MHz": 3.61, "highest_NQR_line_MHz": 1.84}, "Zr": {"Vzz_1e21_V_per_m2": -18.5, "asymmetry": 0.03, "isotope": "91Zr", "quadrupole_coupling_size_MHz": 78.8, "highest_NQR_line_MHz": 23.7}, "Br1": {"Vzz_1e21_V_per_m2": 10.8, "asymmetry": 0.19, "Vzz_axis": "along b (towards a neighbouring Zr)", "isotope": "79Br", "quadrupole_coupling_size_MHz": 80.5, "highest_NQR_line_MHz": 40.5}, "Br2": {"Vzz_1e21_V_per_m2": 11.3, "asymmetry": 0.47, "Vzz_axis": "towards a neighbouring Zr", "isotope": "79Br", "quadrupole_coupling_size_MHz": 84.3, "highest_NQR_line_MHz": 43.7}, "F": {"Vzz_1e21_V_per_m2": 1.07, "asymmetry": 0.71}}}, "ground_state": {"method": "r²SCAN+rVV10", "program": "dft", "energy_above_hull_meV_per_atom": 45, "magnetic_order": "none"}, "notes_on_the_results": {"notes": ["By Löwdin's projections, Br1's p orbital along the axis of Vzz holds 1.74 electrons, and the two across it 1.88 each on average; Br2's p orbital along the axis of Vzz holds 1.74 electrons, and the two across it 1.88 each on average. These counts move charge from anions to cations, so they compare only between sites with like neighbours, and to about 0.03 electron. In our tests an imbalance of under 0.2 electron followed the gradient poorly."]}, "run_times": {"this_property": ["r²SCAN+rVV10 single point with electric field gradients (9 atoms, 150 k-points): 19 s on 4 vCPUs (Intel Xeon).", "r²SCAN+rVV10 single point (9 atoms, 150 k-points): 20 s on 4 vCPUs (Intel Xeon).", "Together these used 2.6 vCPU-minutes."]}}